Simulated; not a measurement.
{"formula": "Mg(NH3)(H5BN)2", "space_group": "P2_1/c", "property": "band gap under pressure", "method": {"name": "r²SCAN+rVV10, from cells of slightly less and more volume with the shape and atoms relaxed, at 0 K", "program": "dft", "known_error": "In our tests of r²SCAN on nine mostly stiff crystals without moments, the gap's dE/d ln V was on average 1.0 eV from the measured one and its dE/dP 7 meV per GPa, though a soft crystal's error per GPa can be many times that."}, "notes": ["Its molecules, chains or layers are only weakly bound to one another, so the modulus, and any slope per GPa, is rough.", "The remaining notes are on the crystal's structure and ground state.", "The gap in r²SCAN+rVV10 is typically 20 to 30% too narrow, by our tests."], "caution": "Some of these results are doubtful; see the notes after them.", "values": {"gap_slope_with_pressure_meV_per_GPa": 55.1, "gap_slope_with_log_volume_eV": -0.97, "least_direct_gap_slope_with_log_volume_eV": -0.69, "hydrostatic_bulk_modulus_GPa": 17.7}, "structure": {"cell": {"a": 7.816, "b": 8.923, "c": 8.526, "beta": 95.29}, "sites": [["N", "4e", 0.0322, 0.0038, 0.2164], ["N", "4e", 0.3311, 0.6081, 0.9724], ["N", "4e", 0.414, 0.1241, 0.165], ["H", "4e", -0.0023, 0.0802, 0.1305], ["H", "4e", 0.0118, 0.0584, 0.318], ["H", "4e", 0.0577, 0.6995, 0.9955], ["H", "4e", 0.0583, 0.0788, 0.7943], ["H", "4e", 0.2197, 0.7175, 0.1868], ["H", "4e", 0.2608, 0.1561, 0.6718], ["H", "4e", 0.2448, 0.6492, 0.498], ["H", "4e", 0.3158, 0.507, 0.0253], ["H", "4e", 0.2743, 0.224, 0.3702], ["H", "4e", 0.3985, 0.1451, 0.0472], ["H", "4e", 0.4548, 0.6384, 0.0056], ["H", "4e", 0.4758, 0.1624, 0.8163], ["H", "4e", 0.4578, 0.6056, 0.3112], ["Mg", "4e", 0.2917, 0.5712, 0.7283], ["B", "4e", 0.2083, 0.7228, 0.0401], ["B", "4e", 0.3531, 0.2375, 0.7582]], "relaxed_in": "r²SCAN+rVV10", "starting_structure": "a calculated one from the Materials Project"}, "ground_state": {"method": "r²SCAN+rVV10", "program": "dft", "energy_above_hull_meV_per_atom": 13, "band_gap_eV": 5.57, "magnetic_order": "none"}, "notes_on_the_results": {"notes": ["With 2% less and more volume (steps of 0.02 in ln V), and the shape and atoms relaxed, the pressure changes by +0.37 and −0.33 GPa, which is a bulk modulus of 17.7 GPa. Each 1% of volume changes a by 0.46%, b by 0.06% and c by 0.45%, and the angles too.", "The r²SCAN+rVV10 gap changes by +18 meV when squeezed and by −21 meV when stretched, so dE/d ln V is −0.97 eV and dE/dP is 55.1 meV per GPa.", "The least direct gap changes by +13 meV when squeezed and by −15 meV when stretched, so its dE/d ln V is −0.69 eV and its dE/dP is 38.8 meV per GPa.", "Its elastic constants didn't settle whether the structure is mechanically stable, and these results are for it with its symmetry kept.", "A slope of under 1 eV in the volume is within the method's error, so even its sign is unsure."]}, "run_times": {"this_property": ["r²SCAN+rVV10 relaxation in a fixed cell, 7 runs (76 atoms, 72 k-points): from 19 s (1 step) to 52 s (7 steps) on 16 vCPUs (AMD EPYC), summing to 3.9 min.", "r²SCAN+rVV10 single point with band energies, 3 runs (76 atoms, 3×3×3 k-mesh, bands at 49 k-points): 18 to 23 s each on 16 vCPUs (AMD EPYC), summing to 60 s.", "Together these used 78 vCPU-minutes."]}}